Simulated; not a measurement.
{"formula": "Th2Ni3ZnSi4", "space_group": "P-4m2", "property": "band gap", "method": {"name": "HSE06, without phonons or spin–orbit coupling", "program": "dft", "known_error": "In our tests HSE06 closed several narrow gaps, of up to 0.3 eV, and an optical one of 0.75 eV. A zero can also be false where the real crystal has a lower symmetry."}, "structure": {"cell": {"a": 4.08, "c": 9.642}, "sites": [["Th", "2g", 0, 0.5, 0.2553], ["Ni", "1a", 0, 0, 0], ["Ni", "2g", 0, 0.5, 0.6174], ["Zn", "1b", 0.5, 0.5, 0], ["Si", "1c", 0.5, 0.5, 0.5], ["Si", "1d", 0, 0, 0.5], ["Si", "2g", 0, 0.5, 0.8625]], "relaxed_in": "r²SCAN", "starting_structure": "a calculated one from the Alexandria database"}, "values": {"band_gap_eV": 0.0, "band_gap_with_spin_orbit_eV": null}, "ground_state": {"method": "r²SCAN", "program": "dft", "energy_above_hull_meV_per_atom": 0, "band_gap_eV": 0.0, "band_gap_with_spin_orbit_eV": 0.0, "magnetic_order": "none"}, "notes_on_the_results": {"notes": ["HSE06 with spin–orbit coupling wasn't run, since so plain a metal would have no gap with it either."]}, "run_times": {"this_property": ["HSE06 single point with band energies (10 atoms, 147 k-points, bands at 10 k-points): 51 s on 16 vCPUs (Intel Xeon)."]}}